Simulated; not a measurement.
{"formula": "La6SiP4", "space_group": "Cmcm", "property": "electric field gradients and quadrupole couplings", "method": {"name": "r²SCAN+rVV10", "program": "dft", "known_error": "In our tests on 74 crystals, none a known magnet or with a U, 83 quadrupole couplings lay typically 10% from the measured ones, but small ones can be far off, and in four salts with nearly degenerate d orbitals Fe's Mössbauer splittings were mostly 1.6 to 3 times too large."}, "notes": ["The gradients are for atoms at rest. Vzz is the tensor's principal value of largest size. A coupling is the size of eQVzz/h, for the isotope's tabulated quadrupole moment Q (Stone, IAEA, INDC(NDS)-0833, 2021). A site's number counts its element's sites in the structure's order.", "The gradients are those of the magnetic state, whose order, uneven filling of the orbitals or slight distortion can give a site a gradient or an asymmetry that the structure's symmetry forbids. Where it makes a site's atoms differ, the largest is given. An NQR line leaves out the hyperfine field of that order, which would split it."], "caution": "Some of these results are doubtful; see the notes after them.", "values": {"sites": {"La1": {"Vzz_1e21_V_per_m2": -1.13, "asymmetry": 0.35, "Vzz_axis": "at 18° to its shortest bond (to P)", "isotope": "139La", "quadrupole_coupling_size_MHz": 5.62, "highest_NQR_line_MHz": 1.19}, "La2": {"Vzz_1e21_V_per_m2": -6.31, "asymmetry": 0.41, "Vzz_axis": "along c", "isotope": "139La", "quadrupole_coupling_size_MHz": 31.4, "highest_NQR_line_MHz": 6.62}, "La3": {"Vzz_1e21_V_per_m2": 10.8, "asymmetry": 0.03, "Vzz_axis": "towards a neighbouring P", "isotope": "139La", "quadrupole_coupling_size_MHz": 54.0, "highest_NQR_line_MHz": 11.6}, "La4": {"Vzz_1e21_V_per_m2": 11.4, "asymmetry": 0.36, "Vzz_axis": "towards a neighbouring P", "isotope": "139La", "quadrupole_coupling_size_MHz": 56.8, "highest_NQR_line_MHz": 12.0}, "Si": {"Vzz_1e21_V_per_m2": -2.29, "asymmetry": 0.66}, "P1": {"Vzz_1e21_V_per_m2": -0.23, "asymmetry": 0.35}, "P2": {"Vzz_1e21_V_per_m2": 0.42, "asymmetry": 0.83}}}, "structure": {"cell": {"a": 4.266, "b": 13.978, "c": 21.474}, "sites": [["La", "4a", 0, 0, 0], ["La", "4c", 0, 0.1813, 0.25], ["La", "8f", 0, 0.2751, 0.5828], ["La", "8f", 0, 0.4528, 0.1644], ["Si", "4c", 0, 0.8374, 0.25], ["P", "8f", 0, 0.0896, 0.1273], ["P", "8f", 0, 0.3623, 0.0431]], "relaxed_in": "r²SCAN+rVV10", "starting_structure": "a calculated one from the Alexandria database"}, "ground_state": {"method": "r²SCAN+rVV10", "program": "dft", "energy_above_hull_meV_per_atom": 3, "magnetic_order": "ferromagnetic", "kind_of_order_is_decided_in_this_method": false}, "notes_on_the_results": {"notes": ["At Si, P1 and P2, a coarser mesh of k-points may change the gradient by up to a quarter, or by 0.04 × 10²¹ V/m² where it is small.", "Where the asymmetry is near 1, Vzz's sign and axis say little.", "The remaining notes are on the crystal's structure and ground state.", "The magnetic order is undecided, since a rougher run with opposed spins, which are slight within the atomic spheres, ended near or below parallel spins and wasn't followed up. DFT often gives a metal weak moments that the real one lacks, so this one's may not be real."]}, "run_times": {"this_property": ["r²SCAN+rVV10 single point with electric field gradients, 2 runs (22 atoms, spin-polarised): 1.9 min (160 k-points) and 3.7 min (300 k-points) on 16 vCPUs (AMD EPYC)."]}}